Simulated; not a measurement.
{"formula": "PdPtAgBi", "space_group": "F-43m", "property": "optical response and colour of a metal", "method": {"name": "r²SCAN", "program": "dft", "known_error": "In our tests on 21 metals, its reflectance near 633 nm missed the measured one by 4 percentage points in the median, but by 19 to 28 in copper, TiN and AuAl₂, and in an earlier test by 38 in VN."}, "notes": ["The spectrum is that of independent particles, without local fields or spin–orbit coupling. The free electrons' damping isn't calculated, but taken as 0.1 eV. The transitions between bands are smeared by 0.1 eV, and their lifetimes, which would smooth peaks and dips, are left out.", "A reflectance is a flat surface's at normal incidence, and the colour is that of its mirror reflection in daylight. They and ε are means over polarisations. The film is free-standing and has that mean ε, and the sunlight is AM1.5G. The sphere is far smaller than the wavelength, and a value for a range is a mean over photon energy. The dip is the lowest clear local minimum from 390 to 750 nm, and its place is only rough.", "r²SCAN puts the filled d bands of Ag too high, so any transitions from them begin too low, in a true metal by some tenths of an eV.", "The lowest plasmon is taken as the first energy at which ε₁ rises through zero with an ε₂ under 2, or under 5 if that zero is sharp. The strongest peak of energy loss can lie far higher. Over 8 eV ε₁ often grazes zero, so the plasmon can be many eV wide, and another zero could have counted. Its energy hasn't been tested against measurement."], "structure": {"cell": {"a": 6.643}, "sites": [["Pd", "4a", 0, 0, 0], ["Pt", "4b", 0.5, 0.5, 0.5], ["Ag", "4c", 0.25, 0.25, 0.25], ["Bi", "4d", 0.75, 0.75, 0.75]], "relaxed_in": "r²SCAN", "starting_structure": "a calculated one from the Alexandria database"}, "values": {"unscreened_plasma_energy_of_free_electrons_eV": 5.47, "lowest_plasmon_eV": 11.44, "interband_onset_eV": null, "reflectance_percent": {"450 nm": 51, "550 nm": 50, "633 nm": 43, "650 nm": 42}, "permittivity_at_633_nm": {"ε1": 7.4, "ε2": 15}, "dip_in_reflectance": {"wavelength_nm": 710, "reflectance_percent": 37}, "interband_ε2": {"0.5 eV": 17, "0.75 eV": 49, "1 eV": 54, "1.25 eV": 18, "1.5 eV": 8.2, "2 eV": 16, "3 eV": 21, "5 eV": 6.3}, "colour_CIELAB": {"L*": 75, "a*": -2, "b*": -2, "C*": 3}, "sunlight_absorbed_by_an_opaque_piece_percent": 41, "daylight_through_a_10_nm_film_percent": 25, "absorption_of_a_small_sphere_in_water_um2_per_um3": {"400 to 700 nm": 12, "700 to 1350 nm": 8.1}, "mean_interband_ε2_from_800_to_2500_nm": 32}, "ground_state": {"method": "r²SCAN", "program": "dft", "energy_above_hull_meV_per_atom": 86, "magnetic_order": "none"}, "notes_on_the_results": {"notes": ["The mean ε₁ first rises through zero at 1.67 eV, but with an ε₂ of 8.4 that is too damped to count as a plasmon. The lowest zero that is sharp, or has little loss, is the plasmon at 11.44 eV.", "Up to 8 eV, the mean ε₂ of the transitions between bands has local peaks of 58 at 0.9 eV, 23 at 2.9 eV and 12 at 4.5 eV. It is already over 1 at 0.3 eV, the lowest energy that is looked at, so no onset is given. A clear window, in which it stays under 1 just above the plasmon, is looked for only where the plasmon lies under 5 eV.", "Between 0.5 and 5 eV, a small sphere of it in water absorbs with its most prominent peak at 4.96 eV, where its cross-section for each volume is 80 μm² per μm³ and ε is −2.2 + 6.3i. The sphere's plasmon needs ε₁ near −3.5 and a small ε₂."]}, "run_times": {"this_property": ["r²SCAN single point with independent-particle optics (4 atoms, 9×9×9 k-mesh, 69 bands, k·p interpolation between the k-points): 30 s on 4 vCPUs (AMD EPYC)."]}}